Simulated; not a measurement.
{"formula": "Ca3Al4Si6", "space_group": "P-3m1", "property": "orbital make-up of the electronic states", "method": {"name": "r²SCAN, with Löwdin's projections of the states", "program": "our DFT code", "known_error": "In our tests on 61 crystals, our DFT code and VASP agreed within 0.05 eV on a centre and 1 point on a share nine times in ten, but another choice of orbitals often changes a share by 10 to 60% of itself, and typically moves a centre by 0.1 eV, or by 0.3 for an early metal's d and 0.7 for a metal's p."}, "notes": ["Our DFT code projects the states on free atoms' orbitals, made orthogonal by Löwdin's method, and our own script averages over energy, so counts and shares are approximate.", "A shell's centre is the mean energy of the middle 80% of its filled states, over all its element's atoms, and its marks are the means around their 10% and 90% points. Its count includes its share of the bonds, so a formally empty shell has one too.", "Energies are from the Fermi level, and states are counted down to −17 eV. A shell may have gaps between its marks, so its centre is a mean and needn't be a level. Weight in a distant band can pull a mark far out, and the centre too.", "Densities of states are of both spins, and are converged to about 5%, except beside narrow peaks and in dips. Those at the Fermi level are averaged over about 0.1 eV, so beside a steep edge they take in its tail.", "The rest of the states lies in shells that aren't named, such as most elements' outer s, or in no orbital, as between the atoms. Most metals' empty p shells aren't projected on, so their neighbours' counts and shares take in part of that weight.", "The empty d shell of Ca is projected on for the shares, and not for the counts.", "The d shell of Ca is wide enough to take in part of the neighbours' states, so its weight at the Fermi level can be too high."], "structure": {"cell": {"a": 4.091, "c": 18.873}, "sites": [["Ca", "1a", 0, 0, 0], ["Ca", "2c", 0, 0, 0.3772], ["Al", "2d", "1/3", "2/3", 0.141], ["Al", "2d", "1/3", "2/3", 0.7625], ["Si", "2d", "1/3", "2/3", 0.2779], ["Si", "2d", "1/3", "2/3", 0.5184], ["Si", "2d", "1/3", "2/3", 0.8995]], "relaxed_in": "r²SCAN", "starting_structure": "a calculated one, made by putting other elements into a structure from the Materials Project or the Crystallography Open Database and relaxing it with the learned potential PET-OMat"}, "values": {"filled_shells": {"Al 3p": {"electrons_per_atom": 2.0, "centre_eV": -4.61, "lower_mark_eV": -9.2, "upper_mark_eV": -1.6}, "Si 3p": {"electrons_per_atom": 3.4, "centre_eV": -2.98, "lower_mark_eV": -6.3, "upper_mark_eV": -0.9}}, "states_at_the_fermi_level_per_eV_per_atom": 0.12, "mean_states_per_eV_per_atom_in_ranges_from_the_fermi_level": {"−1.5 to 0 eV": 0.32, "−0.3 to 0 eV": 0.13, "0 to 0.3 eV": 0.13, "0 to 1.5 eV": 0.26}, "shares_at_the_fermi_level_percent": {"Si 3p": 51, "Ca 3d": 24, "Al 3p": 4, "the rest": 21}, "states_at_the_fermi_level_per_eV_per_atom_of_its_element": {"Ca 3d": 0.13, "Al 3p": 0.017, "Si 3p": 0.13}}, "ground_state": {"method": "r²SCAN", "program": "our DFT code", "energy_above_hull_meV_per_atom": 17, "magnetic_order": "none"}, "notes_on_the_results": {"notes": ["Within 1.5 eV of the Fermi level the density of states, per eV and atom and averaged over about 0.1 eV, is highest (0.60) at the lower end of that range. Within 1.5 eV of the Fermi level it is lowest (0.11) at +0.05 eV."]}, "run_times": {"this_property": ["Our DFT code, r²SCAN single point with density of states, 2 runs (13 atoms, 300 k-points, 1,444-point k-mesh for the density of states): 14 to 15 s each on 16 vCPUs (AMD EPYC).", "Of these, the runs added for the analysis of the shells (methods run: r²SCAN) used 3.7 vCPU-minutes.", "Of these, the runs added for the analysis of the Fermi level (methods run: r²SCAN) used 4.0 vCPU-minutes.", "A calculation may also rest on runs that weren't added for it."]}}